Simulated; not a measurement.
{"what": "One He atom of 25 eV hits bare W(100), along the normal, as an ion from a plasma would", "aimed_at": "point 1 of an evenly scattered sequence", "series": "Other records change one of the energy, the projectile, the angle, the aim and the surface.", "method": "Born–Oppenheimer dynamics on r²SCAN forces from plane-wave PAW DFT in VASP, at a cutoff of 400 eV, with the PAW files W_sv_GW and He_GW, one k-point off Γ, Gaussian smearing of 0.2 eV and no dipole correction. Our script moved the atoms by velocity Verlet, with a varying time step. The slab was relaxed in r²SCAN, to forces of 0.04 eV/Å, and starts at rest, with no thermal or zero-point motion. The He arrives as a neutral atom with 25 eV far from the surface, and stands for an ion that has been neutralised on its way in. The atoms at the slab's back are on weak springs, with friction and a mass of at least 16 daltons, so that they take up the shock as a deep solid would. Atoms over 3.6 Å to the side of the first contact have a weaker friction, which takes up what would have spread sideways, unless the projectile has touched them or they're off their sites. Spin-polarised states are tried as atoms come loose, but only for H and for those with two or more unpaired electrons when free, and not always for fast ones, which can be taken out from 1 Å beyond a bond's length. If a trial's state is lower, and the atom or group that gains the moment is loose, that gets the difference back as motion, having been pulled back by too high a state. Otherwise the difference is lost. Whatever comes clear of the slab is taken out of the cell, and its energy is corrected for the rest of its way by calculating it and the slab apart. The run ends 60 fs after the last atom had 1 eV or was on its way out, or at a limit of time or steps. It goes on for up to 510 fs after the hardest collision while a halogen, or a projectile heavier than He, is driven in and most of the energy is potential, since it may then rebound. If a bond has changed, an atom other than H is over 2 Å from its place, or the slab has gained or lost an atom, it's then relaxed with its back held, which is a sudden quench.", "surface": "The slab was cut from the bulk crystal, with 7 atomic layers. The lowest 2 are held at the bulk's places. The cell is narrower than the usual one, in which the electrons converged too slowly. That should matter little, since He of this energy hardly moves W. For this impact it was thickened by 1.6 Å of its crystal. The cell is W₆₄, over 80 Å², and 11.1 Å thick. Here only 8 atoms count as its back, and the rest are free. In r²SCAN its top layer relaxed into the c(2×2) zigzag, with its atoms 0.28 Å to either side of their ideal places.", "known_errors": "This is one trajectory, and no yield or mean. The first collision changes smoothly with the aim and the energy, but what leaves and what damage stays can change wholly with a shift of a few tenths of an Å, as a real surface's vibrations would bring. The surface is undamaged, where one under a plasma is soon disordered. The electrons stay in their ground state, so an ion's neutralisation energy and any heating of the electrons are left out. Along the part of its path that lies no more than 1 Å outside the slab, Lindhard and Scharff's formula puts the projectile's loss to them at 1.6 eV (6% of its energy), which is only a rough guide for so slow an atom. The usual cells' sizes and frictions were tested with the learned potential NEP89 and a ZBL repulsion, on 780 impacts of Ar at 25 to 75 eV on 13 surfaces, against cells of about 800 to 1,500 atoms, which for the amorphous ones were wider but no deeper. The projectile's fate was the same in 97%, and the energy that it kept differed by a mean 0.4% of the impact's. Where either cell lost an atom off its top, both lost as many in about 70%. The counts of broken bonds differed by 28% of their mean. In r²SCAN this method passed our check against measured scattering and trapping of noble gases on Pt and W, which doesn't test damage or sputtering. For Xe of 4 to 14 eV on Pt(111), the 89 of 96 trajectories that left at the measured angles lost a mean 47% of their energy, against 53% measured at 800 K (Rettner, Barker and Bethune, Phys. Rev. Lett. 67, 2183 (1991), read off a later replot). Their mean error was 11% of the loss, and 34% of its larger changes, of which 94% had the right sign. That met the mark that we had set beforehand. Of He atoms of 8, 15 and 25 eV on W(100), in a narrower cell of 64 atoms with the c(2×2) reconstruction, 0 of 32, 4 of 32, 9 of 32 weren't reflected, which a thin slab and a short run overstate, against 1%, 6%, 20% measured (van Gorkum and Kornelsen, Radiat. Eff. 52, 25 (1980)). That met the mark that we had set beforehand.", "depths": "Depths count down from the host's top, which is the highest atom of its own elements in the slab at rest, outside any loose molecule, and are negative above that. Bonds are judged by distance.", "first_atoms_near_the_line_of_flight_in_r²SCAN": [{"atom": "W", "depth_Å": 0.0, "off_the_line_by_Å": 1.19, "bonded_to": "9 W", "its_shortest_bond_Å": 2.49, "Bader_charge_e": -0.11}, {"atom": "W", "depth_Å": 1.5, "off_the_line_by_Å": 1.11, "bonded_to": "13 W", "its_shortest_bond_Å": 2.49, "Bader_charge_e": 0.07}, {"atom": "W", "depth_Å": 3.1, "off_the_line_by_Å": 1.13, "bonded_to": "14 W", "its_shortest_bond_Å": 2.71, "Bader_charge_e": 0.02}, {"atom": "W", "depth_Å": 4.66, "off_the_line_by_Å": 1.1, "bonded_to": "14 W", "its_shortest_bond_Å": 2.72, "Bader_charge_e": 0.03}], "outcome_in_r²SCAN": "The He is reflected, and keeps 23.21 eV (92.8% of its energy). Nothing else leaves within 100 fs. No bond is left broken or new.", "the_trajectory_in_r²SCAN": {"fs": 100, "steps": 106, "the_projectile's_greatest_depth_Å": 0.7, "its_closest_approaches_Å": {"W": 1.05}, "what_came_clear": [{"what": "He", "through": "the top", "clear_after_fs": 37, "kinetic_energy_far_away_eV": 23.21, "degrees_from_the_normal": 47, "turned_by_degrees": 133, "cost_of_the_rest_of_its_way_when_taken_out_eV": -0.03}], "greatest_kinetic_energy_of_one_of_the_slab's_atoms_eV": {"W": {"in_the_trajectory": 1.35, "from_a_head-on_collision_of_two_free_atoms": 2.09}}, "where_the_energy_is_at_the_end_eV": {"the_motion_of_all_that_left": 23.21, "the_motion_of_all_that_stayed": 0.82, "potential_energy": 0.96, "taken_up_by_friction": 0.04, "lost_by_the_total's_error": -0.04}, "some_steps": {"columns": ["fs", "the projectile's depth, Å", "its kinetic energy, eV", "its nearest atom, Å", "the slab's kinetic energy, eV", "the potential energy, eV"], "rows": [[0.4, -3.27, 24.96, "W 3.48", 0.0, 0.04], [2.2, -2.62, 24.86, "W 2.88", 0.0, 0.14], [4.1, -1.97, 24.61, "W 2.30", 0.0, 0.38], [6.0, -1.32, 23.89, "W 1.78", 0.0, 1.11], [8.0, -0.68, 20.25, "W 1.38", 0.01, 4.77], [10.2, -0.06, 18.08, "W 1.37", 0.09, 6.85], [12.4, 0.5, 13.28, "W 1.22", 0.19, 11.45], [13.8, 0.69, 4.5, "W 1.05", 0.57, 20.14], [20.1, -0.06, 16.9, "W 1.36", 1.63, 6.57], [26.4, -1.23, 21.8, "W 1.88", 1.59, 1.68], [30.4, -2.08, 22.78, "W 2.42", 1.45, 0.83], [36.2, -3.4, 23.18, "W 3.81", 1.2, 0.65], [82.1, null, null, null, 0.53, 1.27]]}}, "the_hardest_collision": {"about": "The step with the greatest force on the projectile, before anything had left. Its potential energy counts from the slab at rest and the projectile far away, and is a single point in each method on r²SCAN's structures. ", "fs": 13.8, "depth_Å": 0.69, "nearest_atom": "W", "distance_Å": 1.05, "r²SCAN_force_eV_per_Å": 79.4, "the_projectile's_kinetic_energy_eV": 4.5, "potential_energy_eV": {"r²SCAN": 20.14, "r²SCAN+rVV10": 20.09, "PBEsol": 19.59, "RPBE": 20.58}, "the_methods'_spread": "0.99 eV, which is 4% of the impact's energy"}, "starting_structure": {"about": "36 atoms at and beneath the first contact, relaxed in r²SCAN. All places are in Cartesian Å, with x and y from the aim, and z from the host's top. The line of flight crosses x = y = 0 at z = 2.00.", "cell": [[0.0, 8.942, 0.0], [-8.942, -4.471, 0.0], [0.0, 0.0, 25.1]], "atoms": ["W 1.14 -0.33 0.00", "W -1.12 -2.01 0.00", "W -1.12 2.46 0.00", "W -3.33 -0.33 0.00", "W 3.35 -2.01 0.00", "W 3.35 2.47 0.00", "W 1.14 4.14 0.00", "W -3.33 4.14 0.00", "W -1.11 -0.01 -1.50", "W 1.13 2.15 -1.50", "W 1.13 -2.32 -1.50", "W 3.36 -0.01 -1.50", "W -3.34 2.14 -1.50", "W -3.34 -2.33 -1.50", "W -1.11 4.46 -1.50", "W -5.58 -0.01 -1.50", "W 1.13 -0.06 -3.10", "W -1.11 2.20 -3.10", "W -1.11 -2.27 -3.10", "W -3.34 -0.07 -3.10", "W 3.37 2.20 -3.10", "W 3.36 -2.27 -3.10", "W 1.13 4.41 -3.10", "W -3.34 4.41 -3.10", "W -1.10 -0.05 -4.66", "W 1.14 2.19 -4.66", "W 1.14 -2.28 -4.66", "W 3.37 -0.05 -4.66", "W -3.33 2.19 -4.66", "W -3.33 -2.28 -4.66", "W -1.10 4.42 -4.66", "W 3.37 4.43 -4.66", "W 1.14 -0.05 -6.27", "W -1.10 2.19 -6.27", "W -1.10 -2.28 -6.27", "W -3.33 -0.05 -6.27"]}, "run_times": ["r²SCAN relaxation in VASP, 3 runs (64 atoms): 2,251 to 3,655 s each on 32 vCPUs (AMD EPYC).", "single points of a free atom or molecule in VASP, in several spin states (r²SCAN) (1 atoms): 33 s on 16 vCPUs (AMD EPYC).", "a leg of a r²SCAN trajectory in VASP (65 atoms): 7,514 s on 32 vCPUs (AMD EPYC).", "single points in VASP (r²SCAN, r²SCAN+rVV10, PBEsol, RPBE), 2 runs (64 to 65 atoms): 1,179 to 1,292 s each on 32 vCPUs (AMD EPYC, Intel Xeon).", "single points of a free atom or molecule in VASP, in several spin states (r²SCAN, r²SCAN+rVV10, PBEsol, RPBE) (1 atoms): 79 s on 16 vCPUs (AMD EPYC).", "r²SCAN single point in VASP, with Bader's charges by critic2 (64 atoms): 726 s on 32 vCPUs (Intel Xeon)."]}